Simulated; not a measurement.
{"formula": "NbCo2", "space_group": "Fd-3m", "property": "magnetic ground state among collinear orders", "method": {"name": "r²SCAN", "program": "dft", "known_error": "On metals of V to Ni other than oxides and halides in our tests, it told rightly whether a magnet has a net moment or is an antiferromagnet in 82 of 96, made strong magnets' net moments 14% too large on average, and gave moments to 13 of 22 that have no magnetic order."}, "notes": ["The moments are spins alone, and a site's is that within a sphere whose radius is about 0.4 of its atom's shortest bond.", "The polarisation is averaged over about 0.1 eV.", "Moments that are too large can reverse the polarisation's sign, as they do in iron.", "r²SCAN puts the magnetic metals Cr, Fe and Co too low in energy beside many of their compounds, so one that has been made can seem unstable, most of all where that element is among its competing phases.", "In our tests r²SCAN made most magnetic metals' net moments too large, a few by over half. A weak moment can be several times too large, and even a large one may not be real."], "caution": "Some of these results are doubtful; see the notes after them.", "values": {"magnetic_order": "ferromagnetic", "kind_of_order_is_decided_in_this_method": true, "net_moment_μB_per_formula_unit": 3.34, "magnetisation_T": 1.0, "site_moments_μB": {"Nb": 0.29, "Co": 1.6}, "spin_polarisation_at_fermi_level_percent": 4, "list_of_orders": [{"order": "parallel spins", "energy_meV_per_magnetic_atom": 0}, {"order": "spins opposed in 1/4 of the Co–Co pairs at 2.40 Å and half at 4.15 Å", "energy_meV_per_magnetic_atom": 88}, {"order": "spins opposed in 2/3 of the Co–Co pairs at 2.40 Å and 2/3 at 4.15 Å", "energy_meV_per_magnetic_atom": 112}, {"order": "spins opposed in 2/3 of the Co–Co pairs at 2.40 Å and 1/3 at 4.15 Å", "energy_meV_per_magnetic_atom": 112}]}, "structure": {"origin_choice": 2, "cell": {"a": 6.777}, "sites": [["Nb", "8a", 0.125, 0.125, 0.125], ["Co", "16d", 0.5, 0.5, 0.5]], "relaxed_in": "r²SCAN", "starting_structure": "a measured one from the Crystallography Open Database"}, "ground_state": {"method": "r²SCAN", "program": "dft", "energy_above_hull_meV_per_atom": 15}, "notes_on_the_results": {"notes": ["By their coarse meshes of k-points, the list's energies can be several meV off.", "This is the lowest state found from six collinear starts. The list's distances and energies, per Co, are from rougher runs with fewer k-points, on the structure relaxed from parallel spins. With the two compared states relaxed and with the full k-points, the best other state lies 67 meV per Co higher. The list leaves out further states, from +119 up."]}}